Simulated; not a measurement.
{"material": "amorphous Ti₀.₅Zr₀.₅O₁.₄₅N₀.₃₆ on GaN", "family": "amorphous insulators on GaN and silicon carbide", "design": {"channel": "GaN", "host": "Zr", "guest": "Ti", "share": 0.5, "nitrogen": 0.2}, "what": "one periodic stack of amorphous Ti₀.₅Zr₀.₅O₁.₄₅N₀.₃₆ and GaN(0001), with two interfaces", "formula": "Ga120Ti20Zr20H18N136O65", "method": "Quenched from the melt with the learned potential PET-MAD, and partly relaxed in r²SCAN with the channel's inner planes held. The barriers use this stack's line-up, HSE06 edges for the channel, and dielectric-dependent PBE0 edges for the vibrating glass. The channel is two mirrored halves, whose backs are capped with hydrogen and face each other across a gap.", "check_against_measurements": {"summary": "Barriers for holes were compared with 18 photoemission values from three groups, mostly of simple oxides on GaN. A change of insulator within one group's values was 0.63 eV off, against 1.03 eV for predicting no change, but among the metal oxides alone it was hardly better than predicting no change. Barriers for electrons failed the same check (1.6 eV off, no better than no change), and oxynitrides, the interface's own dipole and the other properties are unchecked.", "properties": {"barrier for holes": {"bar": "missed, with an error in a change of 0.63 eV, where 0.5 was allowed and predicting no change gives 1.03", "least_change_taken_as_resolved": "0.65 eV"}}, "failed": {"barrier for electrons": "an error in a change of 1.63 eV, against a bar of 0.50 and 1.60 for predicting no change"}}, "known_limit": "Against 12 measured cases on GaN and SiC, ten of this method's conduction edges were within about 0.8 eV, as often high as low. MgO's was about 3 eV too low, and that of an oxide of Al and Ti 1.5 eV too high. So a change in the barrier for electrons between insulators was no better than predicting none.", "caveats": ["By our own rule, a cell is partly crystallised if its cations' strongest Bragg peak is over half a perfect crystal's. Glassy ones have 0.15 to 0.4 of it, and some lie between.", "The hybrid's gaps of these glasses can miss those of real films by about 2 eV either way. Silica's is 9.9 eV against a measured 8.9 (Afanas'ev and Stesmans, 2000), and MgO's barriers on GaN are 2.3 eV for holes and 0.1 for electrons, against a measured 1.2 and 2.8 (Supardan and colleagues, 2019)."], "against_photoemission": "This very pair wasn't compared. In the check's TiO₂ on GaN, the insulator's conduction edge over the channel's valence edge is 0.53 eV above one group's measured value, and the barrier for holes is 0.34 eV above one group's measured value. In the check's ZrO₂ on GaN, the insulator's conduction edge over the channel's valence edge is 0.32 eV below one group's measured value, and the barrier for holes is 0.75 eV above one group's measured value. Nitrogen moves the valence edge, and this design may miss by another amount.", "quench_ps": 13.8, "partly_crystallised": false, "strongest_bragg_peak_of_the_cations": 0.324, "barriers_ev": {"electrons": 0.286, "holes": 0.377}, "r2scan_gap_at_one_k_point_ev": 2.201, "largest_force_left_ev_angstrom": 0.094, "structure_from_learned_potential": {"lattice_angstrom": [[9.567, 5.524, 0.0], [-9.567, 5.524, 0.0], [0.0, 0.0, 45.937]], "sites_fractional": [["Ga", 0.0026, 0.5069, 0.612], ["Ga", 0.1651, 0.8364, 0.6102], ["Ga", 0.9983, 0.0054, 0.6114], ["Ga", 0.1678, 0.3392, 0.6094], ["Ga", 0.3294, 0.6672, 0.6102], ["Ga", 0.3346, 0.1696, 0.6126], ["Ga", 0.5007, 0.5033, 0.6093], ["Ga", 0.6653, 0.8387, 0.6079], ["Ga", 0.5003, 0.0078, 0.6092], ["Ga", 0.669, 0.3407, 0.6109], ["Ga", 0.8346, 0.6736, 0.611], ["Ga", 0.8363, 0.1748, 0.6106], ["N", 0.1658, 0.6709, 0.596], ["N", 0.3313, 0.0041, 0.5971], ["N", 0.1678, 0.1693, 0.5977], ["N", 0.3356, 0.5043, 0.5957], ["N", 0.4967, 0.8373, 0.5963], ["N", 0.4999, 0.3341, 0.5968], ["N", 0.6678, 0.671, 0.5966], ["N", 0.8335, 0.0067, 0.5963], ["N", 0.6689, 0.1736, 0.597], ["N", 0.8358, 0.5072, 0.5972], ["N", 0.9984, 0.84, 0.5968], ["N", 0.0016, 0.3409, 0.5962], ["Ga", 0.1661, 0.6667, 0.5541], ["Ga", 0.3326, 0.0006, 0.5544], ["Ga", 0.1671, 0.1666, 0.5548], ["Ga", 0.3336, 0.5006, 0.5538], ["Ga", 0.4988, 0.8334, 0.5539], ["Ga", 0.4998, 0.3326, 0.5544], ["Ga", 0.6672, 0.6667, 0.554], ["Ga", 0.8342, 0.0016, 0.554], ["Ga", 0.6675, 0.1679, 0.5543], ["Ga", 0.8342, 0.501, 0.5546], ["Ga", 0.9996, 0.8342, 0.5544], ["Ga", 0.0002, 0.3348, 0.5542], ["N", 0.0, 0.5, 0.5403], ["N", 0.1667, 0.8333, 0.5403], ["N", 0.0, 0.0, 0.5403], ["N", 0.1667, 0.3333, 0.5403], ["N", 0.3333, 0.6667, 0.5403], ["N", 0.3333, 0.1667, 0.5403], ["N", 0.5, 0.5, 0.5403], ["N", 0.6667, 0.8333, 0.5403], ["N", 0.5, 0.0, 0.5403], ["N", 0.6667, 0.3333, 0.5403], ["N", 0.8333, 0.6667, 0.5403], ["N", 0.8333, 0.1667, 0.5403], ["Ga", 0.0, 0.5, 0.4977], ["Ga", 0.1667, 0.8333, 0.4977], ["Ga", 0.0, 0.0, 0.4977], ["Ga", 0.1667, 0.3333, 0.4977], ["Ga", 0.3333, 0.6667, 0.4977], ["Ga", 0.3333, 0.1667, 0.4977], ["Ga", 0.5, 0.5, 0.4977], ["Ga", 0.6667, 0.8333, 0.4977], ["Ga", 0.5, 0.0, 0.4977], ["Ga", 0.6667, 0.3333, 0.4977], ["Ga", 0.8333, 0.6667, 0.4977], ["Ga", 0.8333, 0.1667, 0.4977], ["N", 0.1667, 0.6667, 0.4838], ["N", 0.3333, 1.0, 0.4838], ["N", 0.1667, 0.1667, 0.4838], ["N", 0.3333, 0.5, 0.4838], ["N", 0.5, 0.8333, 0.4838], ["N", 0.5, 0.3333, 0.4838], ["N", 0.6667, 0.6667, 0.4838], ["N", 0.8333, 1.0, 0.4838], ["N", 0.6667, 0.1667, 0.4838], ["N", 0.8333, 0.5, 0.4838], ["N", 0.0, 0.8333, 0.4838], ["N", 1.0, 0.3333, 0.4838], ["Ga", 0.1667, 0.6667, 0.4412], ["Ga", 0.3333, 1.0, 0.4412], ["Ga", 0.1667, 0.1667, 0.4412], ["Ga", 0.3333, 0.5, 0.4412], ["Ga", 0.5, 0.8333, 0.4412], ["Ga", 0.5, 0.3333, 0.4412], ["Ga", 0.6667, 0.6667, 0.4412], ["Ga", 0.8333, 1.0, 0.4412], ["Ga", 0.6667, 0.1667, 0.4412], ["Ga", 0.8333, 0.5, 0.4412], ["Ga", 0.0, 0.8333, 0.4412], ["Ga", 1.0, 0.3333, 0.4412], ["N", 0.0, 0.5, 0.4272], ["N", 0.1667, 0.8333, 0.4272], ["N", 0.0, 0.0, 0.4272], ["N", 0.1667, 0.3333, 0.4272], ["N", 0.3333, 0.6667, 0.4272], ["N", 0.3333, 0.1667, 0.4272], ["N", 0.5, 0.5, 0.4272], ["N", 0.6667, 0.8333, 0.4272], ["N", 0.5, 0.0, 0.4272], ["N", 0.6667, 0.3333, 0.4272], ["N", 0.8333, 0.6667, 0.4272], ["N", 0.8333, 0.1667, 0.4272], ["Ga", 0.0, 0.5, 0.3846], ["Ga", 0.1667, 0.8333, 0.3846], ["Ga", 0.0, 0.0, 0.3846], ["Ga", 0.1667, 0.3333, 0.3846], ["Ga", 0.3333, 0.6667, 0.3846], ["Ga", 0.3333, 0.1667, 0.3846], ["Ga", 0.5, 0.5, 0.3846], ["Ga", 0.6667, 0.8333, 0.3846], ["Ga", 0.5, 0.0, 0.3846], ["Ga", 0.6667, 0.3333, 0.3846], ["Ga", 0.8333, 0.6667, 0.3846], ["Ga", 0.8333, 0.1667, 0.3846], ["N", 0.1667, 0.6667, 0.3707], ["N", 0.3333, 1.0, 0.3707], ["N", 0.1667, 0.1667, 0.3707], ["N", 0.3333, 0.5, 0.3707], ["N", 0.5, 0.8333, 0.3707], ["N", 0.5, 0.3333, 0.3707], ["N", 0.6667, 0.6667, 0.3707], ["N", 0.8333, 1.0, 0.3707], ["N", 0.6667, 0.1667, 0.3707], ["N", 0.8333, 0.5, 0.3707], ["N", 0.0, 0.8333, 0.3707], ["N", 1.0, 0.3333, 0.3707], ["H", 0.3333, 1.0, 0.3485], ["H", 0.1667, 0.1667, 0.3485], ["H", 0.3333, 0.5, 0.3485], ["H", 0.5, 0.8333, 0.3485], ["H", 0.6667, 0.6667, 0.3485], ["H", 0.6667, 0.1667, 0.3485], ["H", 0.8333, 0.5, 0.3485], ["H", 0.0, 0.8333, 0.3485], ["H", 1.0, 0.3333, 0.3485], ["Ga", 0.0006, 0.4964, 0.0002], ["Ga", 0.1738, 0.8318, 0.9989], ["Ga", 0.9992, 0.0001, 0.0004], ["Ga", 0.167, 0.3349, 0.0001], ["Ga", 0.3312, 0.6611, 0.0028], ["Ga", 0.328, 0.1641, 0.0003], ["Ga", 0.5001, 0.4976, 0.9981], ["Ga", 0.6654, 0.8314, 0.0008], ["Ga", 0.5005, 0.0027, 0.0018], ["Ga", 0.6622, 0.3308, 0.9994], ["Ga", 0.8423, 0.6672, 0.9968], ["Ga", 0.8316, 0.1663, 0.9996], ["N", 0.1659, 0.6637, 0.0151], ["N", 0.3325, 0.0001, 0.0142], ["N", 0.1634, 0.1667, 0.0146], ["N", 0.3353, 0.4972, 0.0148], ["N", 0.4983, 0.8325, 0.0144], ["N", 0.4976, 0.3316, 0.014], ["N", 0.6712, 0.6643, 0.0117], ["N", 0.8323, 0.0003, 0.0141], ["N", 0.6681, 0.1681, 0.0142], ["N", 0.8313, 0.4971, 0.0128], ["N", 0.0053, 0.8349, 0.0126], ["N", 0.998, 0.3295, 0.0141], ["Ga", 0.1663, 0.6665, 0.057], ["Ga", 0.3326, 0.9999, 0.0566], ["Ga", 0.1663, 0.1668, 0.0566], ["Ga", 0.3339, 0.4989, 0.0568], ["Ga", 0.5001, 0.8334, 0.0569], ["Ga", 0.4998, 0.3333, 0.0562], ["Ga", 0.6676, 0.6656, 0.0554], ["Ga", 0.8336, 0.0007, 0.0565], ["Ga", 0.6675, 0.1676, 0.0566], ["Ga", 0.8328, 0.4999, 0.0557], ["Ga", 0.0007, 0.8333, 0.0557], ["Ga", 0.9998, 0.3327, 0.0564], ["N", 0.0, 0.5, 0.0705], ["N", 0.1667, 0.8333, 0.0705], ["N", 0.0, 0.0, 0.0705], ["N", 0.1667, 0.3333, 0.0705], ["N", 0.3333, 0.6667, 0.0705], ["N", 0.3333, 0.1667, 0.0705], ["N", 0.5, 0.5, 0.0705], ["N", 0.6667, 0.8333, 0.0705], ["N", 0.5, 0.0, 0.0705], ["N", 0.6667, 0.3333, 0.0705], ["N", 0.8333, 0.6667, 0.0705], ["N", 0.8333, 0.1667, 0.0705], ["Ga", 0.0, 0.5, 0.1131], ["Ga", 0.1667, 0.8333, 0.1131], ["Ga", 0.0, 0.0, 0.1131], ["Ga", 0.1667, 0.3333, 0.1131], ["Ga", 0.3333, 0.6667, 0.1131], ["Ga", 0.3333, 0.1667, 0.1131], ["Ga", 0.5, 0.5, 0.1131], ["Ga", 0.6667, 0.8333, 0.1131], ["Ga", 0.5, 0.0, 0.1131], ["Ga", 0.6667, 0.3333, 0.1131], ["Ga", 0.8333, 0.6667, 0.1131], ["Ga", 0.8333, 0.1667, 0.1131], ["N", 0.1667, 0.6667, 0.127], ["N", 0.3333, 1.0, 0.127], ["N", 0.1667, 0.1667, 0.127], ["N", 0.3333, 0.5, 0.127], ["N", 0.5, 0.8333, 0.127], ["N", 0.5, 0.3333, 0.127], ["N", 0.6667, 0.6667, 0.127], ["N", 0.8333, 1.0, 0.127], ["N", 0.6667, 0.1667, 0.127], ["N", 0.8333, 0.5, 0.127], ["N", 0.0, 0.8333, 0.127], ["N", 1.0, 0.3333, 0.127], ["Ga", 0.1667, 0.6667, 0.1696], ["Ga", 0.3333, 1.0, 0.1696], ["Ga", 0.1667, 0.1667, 0.1696], ["Ga", 0.3333, 0.5, 0.1696], ["Ga", 0.5, 0.8333, 0.1696], ["Ga", 0.5, 0.3333, 0.1696], ["Ga", 0.6667, 0.6667, 0.1696], ["Ga", 0.8333, 1.0, 0.1696], ["Ga", 0.6667, 0.1667, 0.1696], ["Ga", 0.8333, 0.5, 0.1696], ["Ga", 0.0, 0.8333, 0.1696], ["Ga", 1.0, 0.3333, 0.1696], ["N", 0.0, 0.5, 0.1835], ["N", 0.1667, 0.8333, 0.1835], ["N", 0.0, 0.0, 0.1835], ["N", 0.1667, 0.3333, 0.1835], ["N", 0.3333, 0.6667, 0.1835], ["N", 0.3333, 0.1667, 0.1835], ["N", 0.5, 0.5, 0.1835], ["N", 0.6667, 0.8333, 0.1835], ["N", 0.5, 0.0, 0.1835], ["N", 0.6667, 0.3333, 0.1835], ["N", 0.8333, 0.6667, 0.1835], ["N", 0.8333, 0.1667, 0.1835], ["Ga", 0.0, 0.5, 0.2261], ["Ga", 0.1667, 0.8333, 0.2261], ["Ga", 0.0, 0.0, 0.2261], ["Ga", 0.1667, 0.3333, 0.2261], ["Ga", 0.3333, 0.6667, 0.2261], ["Ga", 0.3333, 0.1667, 0.2261], ["Ga", 0.5, 0.5, 0.2261], ["Ga", 0.6667, 0.8333, 0.2261], ["Ga", 0.5, 0.0, 0.2261], ["Ga", 0.6667, 0.3333, 0.2261], ["Ga", 0.8333, 0.6667, 0.2261], ["Ga", 0.8333, 0.1667, 0.2261], ["N", 0.1667, 0.6667, 0.2401], ["N", 0.3333, 1.0, 0.2401], ["N", 0.1667, 0.1667, 0.2401], ["N", 0.3333, 0.5, 0.2401], ["N", 0.5, 0.8333, 0.2401], ["N", 0.5, 0.3333, 0.2401], ["N", 0.6667, 0.6667, 0.2401], ["N", 0.8333, 1.0, 0.2401], ["N", 0.6667, 0.1667, 0.2401], ["N", 0.8333, 0.5, 0.2401], ["N", 0.0, 0.8333, 0.2401], ["N", 1.0, 0.3333, 0.2401], ["H", 0.3333, 1.0, 0.2623], ["H", 0.1667, 0.1667, 0.2623], ["H", 0.3333, 0.5, 0.2623], ["H", 0.5, 0.8333, 0.2623], ["H", 0.6667, 0.6667, 0.2623], ["H", 0.6667, 0.1667, 0.2623], ["H", 0.8333, 0.5, 0.2623], ["H", 0.0, 0.8333, 0.2623], ["H", 1.0, 0.3333, 0.2623], ["O", 0.995, 0.5506, 0.9058], ["O", 0.0856, 0.9393, 0.8168], ["O", 0.8806, 0.8116, 0.7148], ["Zr", 0.7493, 0.1878, 0.8403], ["Ti", 0.0419, 0.6583, 0.9416], ["Zr", 0.8099, 0.9855, 0.9343], ["O", 0.5143, 0.9939, 0.745], ["O", 0.4872, 0.6239, 0.753], ["Zr", 0.4526, 0.6174, 0.8219], ["N", 0.0115, 0.5232, 0.6542], ["N", 0.4446, 0.6848, 0.9082], ["O", 0.7601, 0.8436, 0.9008], ["Ti", 0.647, 0.721, 0.7327], ["Ti", 0.2619, 0.3319, 0.8731], ["N", 0.9796, 0.4449, 0.7867], ["O", 0.9129, 0.3723, 0.8506], ["O", 0.6896, 0.3632, 0.6513], ["Zr", 0.7255, 0.9812, 0.7894], ["O", 0.9194, 0.6656, 0.8551], ["N", 0.1661, 0.3483, 0.958], ["O", 0.5218, 0.5028, 0.8026], ["O", 0.7834, 0.0284, 0.8569], ["O", 0.5506, 0.0272, 0.8585], ["N", 0.6074, 0.091, 0.8036], ["Ti", 0.6107, 0.1572, 0.7662], ["O", 0.0581, 0.0282, 0.7626], ["O", 0.2602, 0.7647, 0.9055], ["Ti", 0.3487, 0.5044, 0.9381], ["Ti", 0.9943, 0.1817, 0.676], ["Ti", 0.1713, 0.4962, 0.6705], ["O", 0.505, 0.484, 0.6491], ["O", 0.5926, 0.8345, 0.7043], ["N", 0.8515, 0.0503, 0.6989], ["Zr", 0.5994, 0.8663, 0.8788], ["N", 0.3002, 0.1662, 0.9595], ["O", 0.8144, 0.1716, 0.9569], ["Ti", 0.0997, 0.8385, 0.8471], ["Zr", 0.8019, 0.8614, 0.6773], ["Ti", 0.7041, 0.0135, 0.7247], ["N", 0.3156, 0.0719, 0.7241], ["O", 0.7906, 0.2922, 0.909], ["O", 0.9797, 0.9045, 0.868], ["Zr", 0.409, 0.8276, 0.9377], ["Zr", 0.2783, 0.506, 0.7459], ["Ti", 0.7823, 0.72, 0.8743], ["N", 0.0056, 0.737, 0.7668], ["O", 0.5877, 0.3131, 0.7678], ["O", 0.6462, 0.6452, 0.6938], ["O", 0.9085, 0.6831, 0.9583], ["O", 0.1219, 0.3166, 0.7598], ["N", 0.3186, 0.6589, 0.6515], ["O", 0.619, 0.2966, 0.9594], ["O", 0.6527, 0.1732, 0.6994], ["Zr", 0.3444, 0.3518, 0.675], ["Zr", 0.8282, 0.3395, 0.6801], ["O", 0.4958, 0.1794, 0.9123], ["O", 0.4052, 0.757, 0.8531], ["Zr", 0.9584, 0.036, 0.8411], ["O", 0.1593, 0.1981, 0.698], ["O", 0.8404, 0.8952, 0.8067], ["O", 0.1645, 0.7324, 0.8283], ["O", 0.7695, 0.1512, 0.7562], ["Zr", 0.4521, 0.1182, 0.6865], ["Zr", 0.2098, 0.1677, 0.7375], ["O", 0.1827, 0.4551, 0.9031], ["Ti", 0.0578, 0.3489, 0.7955], ["Zr", 0.1218, 0.6497, 0.7863], ["Zr", 0.993, 0.3618, 0.9275], ["Ti", 0.0045, 0.6793, 0.6706], ["O", 0.7171, 0.5562, 0.8912], ["O", 0.6737, 0.8548, 0.9615], ["O", 0.3789, 0.9003, 0.6969], ["O", 0.294, 0.9735, 0.8528], ["O", 0.3336, 0.503, 0.8565], ["O", 0.3467, 0.1771, 0.6539], ["Zr", 0.408, 0.9034, 0.8226], ["Zr", 0.4747, 0.8329, 0.6688], ["O", 0.4965, 0.0111, 0.6496], ["O", 0.3514, 0.651, 0.9621], ["O", 0.371, 0.3581, 0.749], ["O", 0.3729, 0.2698, 0.8598], ["O", 0.7114, 0.6018, 0.7496], ["Ti", 0.6486, 0.1575, 0.9344], ["O", 0.6389, 0.7155, 0.8524], ["N", 0.6192, 0.9882, 0.9151], ["O", 0.9891, 0.0238, 0.9599], ["O", 0.8994, 0.1632, 0.8097], ["O", 0.9661, 0.0113, 0.6517], ["O", 0.6539, 0.8443, 0.6482], ["O", 0.8604, 0.2069, 0.6503], ["O", 0.5123, 0.3438, 0.6955], ["Ti", 0.9763, 0.8769, 0.7837], ["O", 0.113, 0.2264, 0.8492], ["O", 0.837, 0.685, 0.6527], ["N", 0.8268, 0.5217, 0.699], ["O", 0.0068, 0.3459, 0.6951], ["O", 0.9978, 0.1688, 0.9152], ["Ti", 0.9079, 0.6757, 0.7292], ["O", 0.2262, 0.6579, 0.7466], ["Zr", 0.8378, 0.4678, 0.8767], ["Ti", 0.2917, 0.6349, 0.886], ["Ti", 0.5475, 0.4521, 0.7668], ["O", 0.2101, 0.8054, 0.9597], ["O", 0.0817, 0.7411, 0.7085], ["Ti", 0.4553, 0.2952, 0.9415], ["O", 0.1307, 0.8218, 0.6495], ["O", 0.3102, 0.3126, 0.9136], ["O", 0.5338, 0.8183, 0.8053], ["O", 0.2571, 0.533, 0.7976], ["O", 0.3085, 0.8756, 0.7835], ["O", 0.5045, 0.0113, 0.9614], ["O", 0.2954, 0.4907, 0.7013], ["Ti", 0.6675, 0.5012, 0.6779], ["Ti", 0.1451, 0.1876, 0.9413], ["N", 0.4781, 0.4739, 0.9564], ["Zr", 0.4628, 0.158, 0.8704], ["Zr", 0.2938, 0.8824, 0.7369], ["N", 0.1753, 0.3503, 0.6505], ["N", 0.015, 0.4992, 0.9596], ["O", 0.6523, 0.2992, 0.8556], ["N", 0.7333, 0.8969, 0.7511]]}, "structure_after_r2scan": {"lattice_angstrom": [[9.567, 5.524, 0.0], [-9.567, 5.524, 0.0], [0.0, 0.0, 45.937]], "sites_fractional": [["Ga", 0.0038, 0.5047, 0.6122], ["Ga", 0.1658, 0.8341, 0.6104], ["Ga", 0.9991, 0.003, 0.6114], ["Ga", 0.1688, 0.337, 0.6097], ["Ga", 0.3297, 0.6645, 0.6108], ["Ga", 0.3355, 0.1669, 0.6126], ["Ga", 0.5012, 0.5007, 0.6096], ["Ga", 0.6668, 0.8366, 0.608], ["Ga", 0.501, 0.0052, 0.6095], ["Ga", 0.6698, 0.3383, 0.6109], ["Ga", 0.8357, 0.6712, 0.6111], ["Ga", 0.8371, 0.1723, 0.6106], ["N", 0.1668, 0.669, 0.5962], ["N", 0.3322, 0.0018, 0.5971], ["N", 0.1686, 0.1672, 0.5979], ["N", 0.3365, 0.5024, 0.5959], ["N", 0.4978, 0.8351, 0.5966], ["N", 0.5008, 0.332, 0.5968], ["N", 0.6685, 0.6686, 0.5967], ["N", 0.8345, 0.0048, 0.5964], ["N", 0.6696, 0.1713, 0.5971], ["N", 0.8368, 0.5052, 0.5973], ["N", 0.9994, 0.8379, 0.5969], ["N", 0.0026, 0.3387, 0.5963], ["Ga", 0.1663, 0.6665, 0.5543], ["Ga", 0.3327, 0.0004, 0.5545], ["Ga", 0.1672, 0.1665, 0.5549], ["Ga", 0.3337, 0.5005, 0.554], ["Ga", 0.4988, 0.8331, 0.5541], ["Ga", 0.4999, 0.3324, 0.5545], ["Ga", 0.6672, 0.6664, 0.5541], ["Ga", 0.8343, 0.0014, 0.5541], ["Ga", 0.6675, 0.1677, 0.5544], ["Ga", 0.8344, 0.5009, 0.5547], ["Ga", 0.9997, 0.834, 0.5545], ["Ga", 0.0004, 0.3347, 0.5543], ["N", 0.0, 0.5, 0.5403], ["N", 0.1667, 0.8333, 0.5403], ["N", 0.0, 0.0, 0.5403], ["N", 0.1667, 0.3333, 0.5403], ["N", 0.3333, 0.6667, 0.5403], ["N", 0.3333, 0.1667, 0.5403], ["N", 0.5, 0.5, 0.5403], ["N", 0.6667, 0.8333, 0.5403], ["N", 0.5, 0.0, 0.5403], ["N", 0.6667, 0.3333, 0.5403], ["N", 0.8333, 0.6667, 0.5403], ["N", 0.8333, 0.1667, 0.5403], ["Ga", 0.0, 0.5, 0.4977], ["Ga", 0.1667, 0.8333, 0.4977], ["Ga", 0.0, 0.0, 0.4977], ["Ga", 0.1667, 0.3333, 0.4977], ["Ga", 0.3333, 0.6667, 0.4977], ["Ga", 0.3333, 0.1667, 0.4977], ["Ga", 0.5, 0.5, 0.4977], ["Ga", 0.6667, 0.8333, 0.4977], ["Ga", 0.5, 0.0, 0.4977], ["Ga", 0.6667, 0.3333, 0.4977], ["Ga", 0.8333, 0.6667, 0.4977], ["Ga", 0.8333, 0.1667, 0.4977], ["N", 0.1667, 0.6667, 0.4838], ["N", 0.3333, 1.0, 0.4838], ["N", 0.1667, 0.1667, 0.4838], ["N", 0.3333, 0.5, 0.4838], ["N", 0.5, 0.8333, 0.4838], ["N", 0.5, 0.3333, 0.4838], ["N", 0.6667, 0.6667, 0.4838], ["N", 0.8333, 1.0, 0.4838], ["N", 0.6667, 0.1667, 0.4838], ["N", 0.8333, 0.5, 0.4838], ["N", 0.0, 0.8333, 0.4838], ["N", 1.0, 0.3333, 0.4838], ["Ga", 0.1667, 0.6667, 0.4412], ["Ga", 0.3333, 1.0, 0.4412], ["Ga", 0.1667, 0.1667, 0.4412], ["Ga", 0.3333, 0.5, 0.4412], ["Ga", 0.5, 0.8333, 0.4412], ["Ga", 0.5, 0.3333, 0.4412], ["Ga", 0.6667, 0.6667, 0.4412], ["Ga", 0.8333, 1.0, 0.4412], ["Ga", 0.6667, 0.1667, 0.4412], ["Ga", 0.8333, 0.5, 0.4412], ["Ga", 0.0, 0.8333, 0.4412], ["Ga", 1.0, 0.3333, 0.4412], ["N", 0.0, 0.5, 0.4272], ["N", 0.1667, 0.8333, 0.4272], ["N", 0.0, 0.0, 0.4272], ["N", 0.1667, 0.3333, 0.4272], ["N", 0.3333, 0.6667, 0.4272], ["N", 0.3333, 0.1667, 0.4272], ["N", 0.5, 0.5, 0.4272], ["N", 0.6667, 0.8333, 0.4272], ["N", 0.5, 0.0, 0.4272], ["N", 0.6667, 0.3333, 0.4272], ["N", 0.8333, 0.6667, 0.4272], ["N", 0.8333, 0.1667, 0.4272], ["Ga", 0.0, 0.5, 0.3846], ["Ga", 0.1667, 0.8333, 0.3846], ["Ga", 0.0, 0.0, 0.3846], ["Ga", 0.1667, 0.3333, 0.3846], ["Ga", 0.3333, 0.6667, 0.3846], ["Ga", 0.3333, 0.1667, 0.3846], ["Ga", 0.5, 0.5, 0.3846], ["Ga", 0.6667, 0.8333, 0.3846], ["Ga", 0.5, 0.0, 0.3846], ["Ga", 0.6667, 0.3333, 0.3846], ["Ga", 0.8333, 0.6667, 0.3846], ["Ga", 0.8333, 0.1667, 0.3846], ["N", 0.1667, 0.6667, 0.3707], ["N", 0.3333, 1.0, 0.3707], ["N", 0.1667, 0.1667, 0.3707], ["N", 0.3333, 0.5, 0.3707], ["N", 0.5, 0.8333, 0.3707], ["N", 0.5, 0.3333, 0.3707], ["N", 0.6667, 0.6667, 0.3707], ["N", 0.8333, 1.0, 0.3707], ["N", 0.6667, 0.1667, 0.3707], ["N", 0.8333, 0.5, 0.3707], ["N", 0.0, 0.8333, 0.3707], ["N", 1.0, 0.3333, 0.3707], ["H", 0.3333, 1.0, 0.3485], ["H", 0.1667, 0.1667, 0.3485], ["H", 0.3333, 0.5, 0.3485], ["H", 0.5, 0.8333, 0.3485], ["H", 0.6667, 0.6667, 0.3485], ["H", 0.6667, 0.1667, 0.3485], ["H", 0.8333, 0.5, 0.3485], ["H", 0.0, 0.8333, 0.3485], ["H", 1.0, 0.3333, 0.3485], ["Ga", 0.999, 0.4947, 0.0009], ["Ga", 0.1725, 0.8297, 0.9985], ["Ga", 0.9988, 0.9989, 0.0007], ["Ga", 0.1659, 0.3333, 0.0003], ["Ga", 0.3309, 0.6604, 0.0026], ["Ga", 0.3273, 0.1625, 0.0004], ["Ga", 0.4989, 0.4957, 0.9981], ["Ga", 0.6654, 0.8301, 0.0011], ["Ga", 0.4997, 0.0005, 0.0016], ["Ga", 0.6608, 0.3286, 0.9995], ["Ga", 0.8398, 0.665, 0.9976], ["Ga", 0.8307, 0.1645, 0.9998], ["N", 0.1656, 0.6628, 0.015], ["N", 0.3317, 0.9979, 0.014], ["N", 0.1632, 0.1657, 0.0147], ["N", 0.3346, 0.4964, 0.0147], ["N", 0.4981, 0.8311, 0.0144], ["N", 0.4966, 0.33, 0.0141], ["N", 0.6696, 0.6625, 0.0122], ["N", 0.8321, 0.9993, 0.0143], ["N", 0.667, 0.1662, 0.0142], ["N", 0.8296, 0.4951, 0.0132], ["N", 0.0048, 0.8334, 0.0126], ["N", 0.9971, 0.3277, 0.0144], ["Ga", 0.1664, 0.6666, 0.0569], ["Ga", 0.3324, 0.9996, 0.0565], ["Ga", 0.1663, 0.1669, 0.0567], ["Ga", 0.3338, 0.499, 0.0568], ["Ga", 0.4999, 0.8332, 0.0568], ["Ga", 0.4996, 0.3332, 0.0562], ["Ga", 0.6672, 0.6652, 0.0555], ["Ga", 0.8336, 0.0007, 0.0566], ["Ga", 0.6673, 0.1673, 0.0566], ["Ga", 0.8324, 0.4995, 0.0559], ["Ga", 0.0009, 0.8332, 0.0557], ["Ga", 0.9997, 0.3324, 0.0566], ["N", 0.0, 0.5, 0.0705], ["N", 0.1667, 0.8333, 0.0705], ["N", 0.0, 0.0, 0.0705], ["N", 0.1667, 0.3333, 0.0705], ["N", 0.3333, 0.6667, 0.0705], ["N", 0.3333, 0.1667, 0.0705], ["N", 0.5, 0.5, 0.0705], ["N", 0.6667, 0.8333, 0.0705], ["N", 0.5, 0.0, 0.0705], ["N", 0.6667, 0.3333, 0.0705], ["N", 0.8333, 0.6667, 0.0705], ["N", 0.8333, 0.1667, 0.0705], ["Ga", 0.0, 0.5, 0.1131], ["Ga", 0.1667, 0.8333, 0.1131], ["Ga", 0.0, 0.0, 0.1131], ["Ga", 0.1667, 0.3333, 0.1131], ["Ga", 0.3333, 0.6667, 0.1131], ["Ga", 0.3333, 0.1667, 0.1131], ["Ga", 0.5, 0.5, 0.1131], ["Ga", 0.6667, 0.8333, 0.1131], ["Ga", 0.5, 0.0, 0.1131], ["Ga", 0.6667, 0.3333, 0.1131], ["Ga", 0.8333, 0.6667, 0.1131], ["Ga", 0.8333, 0.1667, 0.1131], ["N", 0.1667, 0.6667, 0.127], ["N", 0.3333, 1.0, 0.127], ["N", 0.1667, 0.1667, 0.127], ["N", 0.3333, 0.5, 0.127], ["N", 0.5, 0.8333, 0.127], ["N", 0.5, 0.3333, 0.127], ["N", 0.6667, 0.6667, 0.127], ["N", 0.8333, 1.0, 0.127], ["N", 0.6667, 0.1667, 0.127], ["N", 0.8333, 0.5, 0.127], ["N", 0.0, 0.8333, 0.127], ["N", 1.0, 0.3333, 0.127], ["Ga", 0.1667, 0.6667, 0.1696], ["Ga", 0.3333, 1.0, 0.1696], ["Ga", 0.1667, 0.1667, 0.1696], ["Ga", 0.3333, 0.5, 0.1696], ["Ga", 0.5, 0.8333, 0.1696], ["Ga", 0.5, 0.3333, 0.1696], ["Ga", 0.6667, 0.6667, 0.1696], ["Ga", 0.8333, 1.0, 0.1696], ["Ga", 0.6667, 0.1667, 0.1696], ["Ga", 0.8333, 0.5, 0.1696], ["Ga", 0.0, 0.8333, 0.1696], ["Ga", 1.0, 0.3333, 0.1696], ["N", 0.0, 0.5, 0.1835], ["N", 0.1667, 0.8333, 0.1835], ["N", 0.0, 0.0, 0.1835], ["N", 0.1667, 0.3333, 0.1835], ["N", 0.3333, 0.6667, 0.1835], ["N", 0.3333, 0.1667, 0.1835], ["N", 0.5, 0.5, 0.1835], ["N", 0.6667, 0.8333, 0.1835], ["N", 0.5, 0.0, 0.1835], ["N", 0.6667, 0.3333, 0.1835], ["N", 0.8333, 0.6667, 0.1835], ["N", 0.8333, 0.1667, 0.1835], ["Ga", 0.0, 0.5, 0.2261], ["Ga", 0.1667, 0.8333, 0.2261], ["Ga", 0.0, 0.0, 0.2261], ["Ga", 0.1667, 0.3333, 0.2261], ["Ga", 0.3333, 0.6667, 0.2261], ["Ga", 0.3333, 0.1667, 0.2261], ["Ga", 0.5, 0.5, 0.2261], ["Ga", 0.6667, 0.8333, 0.2261], ["Ga", 0.5, 0.0, 0.2261], ["Ga", 0.6667, 0.3333, 0.2261], ["Ga", 0.8333, 0.6667, 0.2261], ["Ga", 0.8333, 0.1667, 0.2261], ["N", 0.1667, 0.6667, 0.2401], ["N", 0.3333, 1.0, 0.2401], ["N", 0.1667, 0.1667, 0.2401], ["N", 0.3333, 0.5, 0.2401], ["N", 0.5, 0.8333, 0.2401], ["N", 0.5, 0.3333, 0.2401], ["N", 0.6667, 0.6667, 0.2401], ["N", 0.8333, 1.0, 0.2401], ["N", 0.6667, 0.1667, 0.2401], ["N", 0.8333, 0.5, 0.2401], ["N", 0.0, 0.8333, 0.2401], ["N", 1.0, 0.3333, 0.2401], ["H", 0.3333, 1.0, 0.2623], ["H", 0.1667, 0.1667, 0.2623], ["H", 0.3333, 0.5, 0.2623], ["H", 0.5, 0.8333, 0.2623], ["H", 0.6667, 0.6667, 0.2623], ["H", 0.6667, 0.1667, 0.2623], ["H", 0.8333, 0.5, 0.2623], ["H", 0.0, 0.8333, 0.2623], ["H", 1.0, 0.3333, 0.2623], ["O", 0.9942, 0.5471, 0.9069], ["O", 0.0867, 0.9259, 0.8176], ["O", 0.8803, 0.801, 0.7154], ["Zr", 0.7587, 0.1797, 0.8407], ["Ti", 0.0318, 0.6499, 0.9425], ["Zr", 0.8107, 0.98, 0.9347], ["O", 0.5178, 0.9845, 0.7457], ["O", 0.4925, 0.6116, 0.7529], ["Zr", 0.4581, 0.6069, 0.8219], ["N", 0.0132, 0.5166, 0.6544], ["N", 0.448, 0.6794, 0.9086], ["O", 0.7639, 0.8377, 0.9014], ["Ti", 0.6524, 0.7114, 0.7324], ["Ti", 0.2706, 0.3209, 0.8726], ["N", 0.9852, 0.4328, 0.7877], ["O", 0.9193, 0.361, 0.8531], ["O", 0.6906, 0.3566, 0.6513], ["Zr", 0.7292, 0.9703, 0.7895], ["O", 0.9204, 0.6561, 0.8558], ["N", 0.1646, 0.3439, 0.9584], ["O", 0.5308, 0.4945, 0.8031], ["O", 0.7902, 0.0179, 0.8569], ["O", 0.5584, 0.017, 0.8585], ["N", 0.6106, 0.0811, 0.8039], ["Ti", 0.6143, 0.1479, 0.7665], ["O", 0.0669, 0.0195, 0.7641], ["O", 0.2703, 0.7657, 0.9034], ["Ti", 0.3499, 0.5043, 0.9383], ["Ti", 0.9963, 0.1725, 0.6762], ["Ti", 0.1739, 0.4889, 0.6709], ["O", 0.5049, 0.4775, 0.6493], ["O", 0.6013, 0.8295, 0.7041], ["N", 0.8569, 0.0417, 0.6993], ["Zr", 0.6055, 0.8597, 0.8785], ["N", 0.3008, 0.1635, 0.9596], ["O", 0.8135, 0.166, 0.9576], ["Ti", 0.1047, 0.8272, 0.8478], ["Zr", 0.8039, 0.8515, 0.6772], ["Ti", 0.7104, 0.0061, 0.7251], ["N", 0.3174, 0.0624, 0.724], ["O", 0.7924, 0.2876, 0.9102], ["O", 0.9877, 0.8968, 0.8691], ["Zr", 0.408, 0.8239, 0.9367], ["Zr", 0.2829, 0.4969, 0.7465], ["Ti", 0.786, 0.7115, 0.8753], ["N", 0.0047, 0.722, 0.7673], ["O", 0.5929, 0.3051, 0.7682], ["O", 0.647, 0.6367, 0.6936], ["O", 0.8988, 0.6746, 0.9591], ["O", 0.1269, 0.3056, 0.7597], ["N", 0.3204, 0.6532, 0.6521], ["O", 0.6159, 0.2914, 0.9598], ["O", 0.6545, 0.1668, 0.6994], ["Zr", 0.3462, 0.3429, 0.6751], ["Zr", 0.8308, 0.3313, 0.6798], ["O", 0.4958, 0.1713, 0.9124], ["O", 0.4124, 0.7474, 0.8526], ["Zr", 0.9651, 0.0241, 0.8412], ["O", 0.1612, 0.1901, 0.698], ["O", 0.8439, 0.8848, 0.8067], ["O", 0.1644, 0.7186, 0.8287], ["O", 0.7729, 0.1418, 0.7564], ["Zr", 0.4544, 0.1099, 0.6864], ["Zr", 0.2107, 0.1585, 0.7377], ["O", 0.1856, 0.4567, 0.9045], ["Ti", 0.065, 0.3373, 0.7956], ["Zr", 0.1231, 0.6388, 0.7865], ["Zr", 0.9952, 0.359, 0.9277], ["Ti", 0.0082, 0.6734, 0.6705], ["O", 0.7196, 0.5478, 0.8922], ["O", 0.6772, 0.849, 0.9619], ["O", 0.3846, 0.8922, 0.6975], ["O", 0.3006, 0.9634, 0.852], ["O", 0.3419, 0.4936, 0.8571], ["O", 0.3479, 0.1708, 0.6539], ["Zr", 0.4143, 0.8944, 0.8222], ["Zr", 0.479, 0.8269, 0.6689], ["O", 0.4973, 0.0038, 0.6498], ["O", 0.3494, 0.6485, 0.962], ["O", 0.3741, 0.3471, 0.7495], ["O", 0.3807, 0.2587, 0.8601], ["O", 0.7148, 0.5913, 0.7496], ["Ti", 0.6502, 0.1514, 0.9347], ["O", 0.6441, 0.7065, 0.853], ["N", 0.6222, 0.9839, 0.915], ["O", 0.9916, 0.023, 0.9603], ["O", 0.9056, 0.1541, 0.8102], ["O", 0.9681, 0.0057, 0.6518], ["O", 0.6571, 0.838, 0.6483], ["O", 0.8601, 0.1988, 0.6505], ["O", 0.5137, 0.3365, 0.6955], ["Ti", 0.9797, 0.8647, 0.7841], ["O", 0.1191, 0.2142, 0.8496], ["O", 0.8395, 0.6794, 0.6528], ["N", 0.827, 0.513, 0.699], ["O", 0.0083, 0.3387, 0.6952], ["O", 0.9975, 0.1659, 0.9155], ["Ti", 0.9095, 0.6641, 0.7291], ["O", 0.2282, 0.6467, 0.7473], ["Zr", 0.8402, 0.4602, 0.8769], ["Ti", 0.2981, 0.6296, 0.8855], ["Ti", 0.5516, 0.4436, 0.7669], ["O", 0.2025, 0.7988, 0.9591], ["O", 0.0836, 0.7292, 0.7085], ["Ti", 0.4553, 0.2894, 0.9411], ["O", 0.1349, 0.8168, 0.6497], ["O", 0.3089, 0.3062, 0.9135], ["O", 0.5401, 0.808, 0.8051], ["O", 0.2632, 0.5195, 0.7979], ["O", 0.3112, 0.8634, 0.7837], ["O", 0.5032, 0.0045, 0.9614], ["O", 0.2962, 0.4825, 0.7016], ["Ti", 0.6686, 0.4924, 0.6777], ["Ti", 0.1452, 0.1859, 0.941], ["N", 0.4751, 0.4684, 0.9566], ["Zr", 0.4695, 0.1456, 0.8704], ["Zr", 0.2978, 0.8744, 0.7369], ["N", 0.1771, 0.3443, 0.6509], ["N", 0.0112, 0.4932, 0.9604], ["O", 0.6591, 0.2893, 0.8561], ["N", 0.7365, 0.8875, 0.7511]]}, "definitions": "The barrier for holes is the channel's valence edge less the insulator's, and that for electrons is the insulator's conduction edge less the channel's. By our own rule, the glass's valence edge passes over one filled level for every 20 anions, which in oxides usually puts it 0.2 to 0.7 eV under the highest, and with nitrogen can put it further. Its conduction edge passes over up to as many empty levels that are spread over fewer than ten atoms.", "run_times": ["r²SCAN and HSE06 on the channel's crystal (4 atoms): 11 s on 16 vCPUs (Intel Xeon).", "melt, quench and vibrations of the glass with PET-MAD, 6 runs (107 atoms): 2,692 to 2,924 s each on 4 vCPUs (AMD EPYC).", "r²SCAN relaxation of the glass in the DFT code, 6 runs (107 atoms): 212 to 533 s each on 16 vCPUs (AMD EPYC, Intel Xeon).", "levels of the glass in the DFT code, once with HSE06 and twice with dielectric-dependent PBE0, 6 runs (107 atoms): 325 to 610 s each on 16 vCPUs (AMD EPYC, Intel Xeon).", "melt and quench of the insulator on the channel with PET-MAD, 10 runs (289 atoms): 1,182 to 1,718 s each on 16 vCPUs (AMD EPYC).", "r²SCAN relaxation of the stack in the DFT code, 10 runs (379 atoms): 376 to 1,100 s each on 16 vCPUs (AMD EPYC, Intel Xeon)."]}